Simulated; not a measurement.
{"formula": "KNaMgO2", "space_group": "C2/c", "property": "relaxed structure and formation energy", "method": {"name": "r²SCAN", "program": "dft", "known_error": "On oxides and halides in our tests, it missed measured formation enthalpies by 0.07 eV per atom and volumes by 1% on average. Its competing phases and elements may have used any of our builds. Put on one zero, their energies agreed within 0.13 meV per atom in nine of ten, but about one magnetic run in fifty ended in another state."}, "notes": ["A learned potential took the relaxation's first steps, and DFT finished it. No distortion of lower symmetry was looked for, except any that an order of spins or orbitals brings, so the crystal may be unstable against one.", "The hull is built from a list of measured and predicted phases of these elements, in the same method. Most of those were relaxed by a learned potential and then loosely by DFT, which in a few left the potential's cell as it was.", "The formation energy is relative to bcc K, bcc Na, hcp Mg and O₂ molecules.", "Our list of phases has no other structure of this formula, so none was compared.", "The gap in r²SCAN is typically 20 to 30% too narrow, by our tests."], "values": {"formation_energy_eV_per_atom": -1.944, "energy_above_hull_meV_per_atom": 8, "cohesive_energy_eV_per_atom": 3.81, "band_gap_eV": 3.36, "gap_is_direct": true, "least_direct_gap_eV": 3.36, "density_g_per_cm3": 2.6, "volume_Å3_per_atom": 15.1, "magnetic_order": "none", "dimensions_of_bonding": 3, "is_polar": false, "nearest_neighbours_Å": {"Mg–O": 1.97, "Na–O": 2.26, "K–O": 2.77}, "neighbours": {"K": "6 O (2 at 2.77, 2 at 3.03 and 2 at 3.07 Å) and 2 Na at 2.89 Å", "Na": "4 O (2 at 2.26 and 2 at 2.35 Å) [NaO₄, with angles of 91, 100, 120 and 122°]", "Mg": "4 O (2 at 1.97 and 2 at 2.01 Å) [MgO₄ tetrahedron, angles 93 to 120°]", "O": "2 Mg at 1.97 and 2.01 Å (87° apart), 2 Na at 2.26 and 2.35 Å and 3 K (1 at 2.77, 1 at 3.03 and 1 at 3.07 Å)"}, "shortest_distances_of_other_pairs_Å": {"Mg–Mg": 2.74, "Na–Mg": 2.74, "Na–Na": 2.96, "K–Mg": 3.15, "K–K": 3.73}, "lowest_mixture_of_other_formulas": [{"formula": "K6MgO4", "space_group": "P6_3mc", "share_of_atoms": 0.367, "formation_energy_eV_per_atom": -1.512, "structure_is_from": "the Materials Project"}, {"formula": "MgO", "space_group": "Fm-3m", "share_of_atoms": 0.333, "formation_energy_eV_per_atom": -2.973, "structure_is_from": "the Materials Project"}, {"formula": "Na2O", "space_group": "Fm-3m", "share_of_atoms": 0.3, "formation_energy_eV_per_atom": -1.356, "structure_is_from": "the Materials Project"}], "energy_above_that_mixture_meV_per_atom": 8}, "structure": {"cell": {"a": 7.006, "b": 9.731, "c": 5.478, "beta": 126.04}, "sites": [["K", "4e", 0, 0.1302, 0.25], ["Na", "4e", 0, 0.7761, 0.25], ["Mg", "4e", 0, 0.4943, 0.25], ["O", "8f", 0.1762, 0.3929, 0.1292]], "relaxed_in": "r²SCAN", "before_relaxation": {"source": "a calculated one, made by putting other elements into a structure from the Materials Project or the Crystallography Open Database and relaxing it with the learned potential PET-OMat", "space_group": "C2/c", "cell": {"a": 7.146, "b": 9.831, "c": 5.589, "beta": 126.48}, "sites": [["K", "4e", 0, 0.1297, 0.25], ["Na", "4e", 0, 0.7766, 0.25], ["Mg", "4e", 0, 0.4946, 0.25], ["O", "8f", 0.1761, 0.3932, 0.1306]]}}, "notes_on_the_results": {"notes": ["Through its 4 O, Na shares edges with 2 Na and 1 Mg, and corners with 6 Mg. Through its 4 O, Mg shares edges with 1 Na and 2 Mg, and corners with 6 Na. That count leaves out K.", "No moments survive from a start with parallel spins.", "The band gap is direct, at Γ."]}, "run_times": {"relaxation_and_ground_state": ["r²SCAN single point, 2 runs (10 atoms): 8 s (60 k-points, spin-polarised) and 10 s (288 k-points) on 4 vCPUs (AMD EPYC).", "r²SCAN relaxation (10 atoms, 60 k-points, 5 steps): 8 s on 4 vCPUs (AMD EPYC).", "r²SCAN single point with band energies, 2 runs (10 atoms, 60 k-points): 5 s (bands at 5 k-points) and 10 s (bands at 129 k-points) on 4 vCPUs (AMD EPYC).", "Together these used 2.7 vCPU-minutes."]}}